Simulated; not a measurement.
{"material": "amorphous Si₃₈Se₆₂", "family": "infrared chalcogenide glasses", "design": {"base": "Se", "second": "Si", "second_percent": 38, "third": null, "third_percent": 0, "fourth": null, "fourth_percent": 0}, "nominal_atomic_percent": {"Se": 62.0, "Si": 38.0}, "method": "One cell of this glass, which learned potentials quenched from the melt and DFT then relaxed. One cell's values scatter about the glass's. The melts were cooled under a load, which was chosen to bring six trial glasses near their measured densities. So fast a quench leaves more disorder than a real glass has, and the composition may really crystallise or unmix. VASP then calculated the cells in r²SCAN+rVV10 at one k-point, without spin. A cell counts as relaxed if no force is over 0.15 eV/Å. A learned potential proposes how the ions follow a strain or a field, and directions in which it slides are pinned. That can leave one cell's modulus a fifth too high. The moduli are Voigt's averages, an upper bound. Neighbours are counted within 0.4 Å of the sum of their covalent radii but not across four-membered rings, and their means are over the atoms. The mean bond length averages each kind of bond's median. The formation energy is from the elements' crystals and molecules, whose runs had their own cutoff and k-meshes, with no correction. The electrons' responses are plain r²SCAN's. The spectrum is of independent electrons on a finer mesh, with the empty bands raised by HSE06's shift. Tauc's line is fitted where α is 100,000 to 400,000 per cm. The index is at 1550 nm, from that spectrum alone. The index leaves out the defects' absorption, below the Tauc gap or under 0.25 eV in r²SCAN. A nearly gapless cell's index can be a fifth from the others'.", "check_against_measurements": {"summary": "Against measurements on chalcogenide films and glasses, this method's mean error, and its root-mean-square error in a change, were: density 3% low and 4% (32 cases, and 1 with no value); Young's modulus 14% low and 20% (32 cases); index 7% high and 11% (18 cases); dielectric constant κ 4% high and 24% (8 cases, and 2 with no value); Tauc gap 22% low and 29% (27 cases). Over amorphous materials of all sorts, they were 1% high and 2% for 50 bond lengths, and 1% high and 13% for 53 coordination numbers. Between like materials the Tauc gap did no better than predicting no change. There were too few cases to judge dielectric constant κ. No formation energy or thermal conductivity was compared.", "properties": {"density": {"bar": "met", "least_change_taken_as_resolved": "10%"}, "Young's modulus": {"bar": "missed, with an error in a change of 20%, against a bar of 13% and 44% for predicting no change", "least_change_taken_as_resolved": "22%"}, "refractive index": {"bar": "missed, with an error in a change of 11%, against a bar of 3.5% and 22% for predicting no change", "least_change_taken_as_resolved": "13%"}, "mean bond length": {"bar": "missed, with an error in a change of 2.7% among films, against a bar of 2% and 22% for predicting no change", "least_change_taken_as_resolved": "4%"}, "mean coordination number": {"bar": "missed, with an error in a change of 13% (15% among films), against a bar of 10% and 69% for predicting no change", "least_change_taken_as_resolved": "17%"}}, "failed": {"Tauc gap, between like materials": "an error in a change of 29%, against a bar of 9% and 24% for predicting no change"}}, "atoms_in_the_cell": {"Se": 62, "Si": 38}, "density_g_per_cm3": 3.219, "youngs_modulus_gpa": 18.055, "mean_coordination": 2.76, "mean_bond_length_angstrom": 2.298, "formation_energy_ev_per_atom": -0.355, "static_dielectric_constant": 6.225, "refractive_index": 2.173, "tauc_gap_ev": 2.424, "bulk_modulus_gpa": 13.472, "shear_modulus_gpa": 7.071, "electronic_dielectric_constant": 4.761, "hse06_gap_between_levels_at_gamma_ev": 1.588, "failures": [], "structure_from_the_learned_potential": {"cubic_cell_side_angstrom": 14.377, "positions_angstrom": {"Se": [[9.826, 6.559, 2.7], [1.439, 10.463, 11.95], [9.342, 11.109, 8.494], [9.486, 14.231, 13.197], [8.347, 2.953, 10.91], [3.584, 1.667, 9.171], [2.192, 7.459, 3.325], [5.358, 8.166, 10.387], [11.184, 10.367, 1.544], [13.602, 8.206, 9.899], [9.608, 3.054, 4.45], [6.655, 9.725, 6.37], [7.521, 11.497, 11.69], [3.974, 11.831, 14.157], [9.262, 14.169, 6.469], [0.359, 1.926, 3.567], [0.703, 13.982, 10.589], [1.107, 9.966, 1.33], [4.48, 12.855, 6.941], [13.376, 5.102, 2.833], [5.716, 0.428, 12.688], [10.133, 5.37, 13.006], [0.555, 13.421, 14.194], [3.392, 7.387, 13.6], [11.964, 11.563, 5.86], [8.693, 9.593, 3.946], [2.597, 5.669, 10.624], [10.851, 5.514, 9.65], [11.024, 8.218, 7.284], [3.02, 13.65, 3.675], [9.555, 2.885, 0.907], [12.181, 11.463, 11.235], [13.442, 2.28, 0.208], [10.772, 3.01, 7.797], [6.876, 13.954, 4.018], [5.943, 5.146, 12.603], [0.476, 11.349, 8.385], [4.447, 10.393, 3.757], [8.427, 8.681, 0.097], [0.896, 10.862, 4.831], [2.456, 4.101, 1.56], [10.695, 14.262, 2.451], [4.383, 1.94, 5.429], [8.426, 6.265, 6.14], [0.113, 7.676, 6.548], [1.142, 0.044, 6.77], [6.075, 4.749, 8.84], [5.261, 1.376, 1.511], [4.219, 12.429, 10.496], [9.433, 8.623, 10.962], [12.821, 8.365, 13.435], [11.942, 2.228, 11.325], [14.356, 5.335, 13.356], [6.079, 7.034, 3.454], [6.922, 14.35, 9.182], [2.301, 2.398, 12.73], [3.146, 9.471, 7.793], [1.879, 4.565, 5.39], [12.131, 13.949, 8.903], [0.019, 2.825, 8.687], [12.48, 0.743, 5.434], [7.094, 12.136, 1.045]], "Si": [[3.194, 0.011, 5.814], [12.302, 1.871, 9.053], [6.348, 13.316, 11.104], [4.683, 14.079, 8.813], [5.523, 6.942, 8.423], [2.281, 9.748, 3.385], [9.616, 8.766, 2.061], [4.388, 6.567, 11.726], [1.987, 6.829, 5.529], [4.883, 0.612, 3.626], [9.892, 10.387, 14.034], [13.026, 2.879, 2.387], [0.975, 3.494, 14.263], [7.415, 7.863, 7.451], [10.412, 3.892, 11.231], [9.306, 6.319, 11.098], [3.905, 7.611, 6.692], [8.507, 12.231, 13.646], [1.382, 0.999, 8.858], [11.401, 10.42, 7.739], [1.742, 0.179, 12.581], [10.485, 1.66, 5.995], [1.117, 9.737, 6.836], [3.844, 13.494, 12.63], [11.444, 13.586, 6.736], [1.724, 11.401, 14.048], [9.26, 8.838, 8.575], [0.988, 4.091, 3.332], [9.146, 0.657, 0.946], [7.065, 14.319, 1.777], [11.354, 9.687, 12.349], [0.192, 8.535, 11.944], [1.559, 6.674, 12.418], [8.231, 7.364, 4.147], [10.79, 2.159, 2.705], [7.304, 4.998, 10.779], [5.21, 8.559, 4.961], [13.065, 10.358, 9.388]]}}, "structure_relaxed_by_dft": {"cubic_cell_side_angstrom": 14.544, "positions_angstrom": {"Se": [[9.868, 6.872, 2.671], [1.853, 10.323, 12.276], [9.278, 11.175, 9.042], [9.513, 0.01, 13.454], [8.001, 2.629, 10.13], [3.944, 1.58, 9.607], [2.103, 7.672, 3.319], [5.178, 7.968, 10.304], [11.495, 10.604, 1.719], [13.98, 8.453, 10.072], [10.163, 3.276, 4.667], [6.641, 9.969, 6.324], [7.733, 11.479, 12.195], [4.112, 11.96, 0.012], [9.746, 0.521, 7.219], [0.225, 2.092, 3.737], [1.179, 13.844, 10.72], [1.028, 10.186, 1.411], [4.226, 13.038, 7.26], [13.481, 5.197, 2.712], [5.93, 0.288, 12.922], [9.583, 4.979, 12.516], [0.673, 13.467, 14.356], [3.42, 6.925, 13.532], [11.628, 11.679, 6.325], [8.752, 9.91, 3.905], [2.192, 5.745, 10.437], [10.374, 5.304, 9.128], [11.013, 8.38, 7.713], [3.08, 14.022, 4.04], [9.555, 3.065, 1.086], [12.955, 11.882, 11.596], [13.628, 2.175, 0.235], [12.455, 3.269, 7.449], [7.091, 14.2, 4.214], [5.54, 4.556, 11.993], [0.286, 11.526, 8.289], [4.349, 10.641, 3.745], [8.884, 9.044, 14.53], [0.783, 11.028, 4.881], [2.378, 4.141, 1.545], [10.74, 0.029, 2.515], [4.719, 2.018, 5.718], [8.511, 6.57, 6.071], [0.068, 7.8, 6.582], [1.246, 0.71, 7.072], [5.698, 4.768, 8.239], [5.298, 1.255, 1.703], [4.383, 12.394, 10.896], [8.852, 8.263, 10.992], [13.153, 8.792, 13.721], [11.618, 2.185, 11.144], [14.429, 5.205, 13.384], [6.108, 7.326, 3.424], [7.048, 13.974, 9.365], [2.449, 2.261, 13.074], [3.088, 9.639, 7.777], [1.904, 4.739, 5.322], [12.897, 14.178, 8.916], [0.35, 2.745, 9.982], [12.625, 0.311, 5.246], [7.408, 12.317, 1.254]], "Si": [[3.285, 0.282, 6.156], [12.867, 1.915, 9.226], [6.545, 13.199, 11.441], [4.777, 14.048, 9.187], [5.441, 7.03, 8.211], [2.187, 9.963, 3.421], [9.812, 9.116, 2.055], [4.147, 6.278, 11.472], [1.93, 7.011, 5.504], [5.057, 0.647, 3.894], [10.485, 10.714, 14.155], [13.16, 2.943, 2.358], [0.942, 3.448, 14.394], [7.38, 8.084, 7.386], [9.986, 3.663, 10.675], [8.805, 6.057, 10.639], [3.846, 7.84, 6.595], [8.851, 12.419, 14.009], [1.707, 1.04, 9.303], [11.356, 10.552, 8.318], [1.905, 0.046, 12.797], [11.212, 1.887, 6.117], [1.022, 9.886, 6.873], [4.022, 13.577, 12.973], [11.662, 13.819, 7.011], [1.879, 11.462, 14.267], [9.07, 8.913, 8.812], [0.912, 4.221, 3.315], [9.179, 0.81, 1.025], [7.202, 14.49, 1.944], [11.658, 9.959, 12.212], [0.236, 8.64, 12.203], [1.426, 6.606, 12.44], [8.279, 7.689, 4.097], [10.936, 2.293, 2.748], [6.933, 4.671, 10.187], [5.176, 8.822, 4.912], [13.239, 10.613, 9.748]]}}, "run_times": ["melt and quench on a learned NEP in LAMMPS, and an anneal on PET-MAD-S 1.6, 6 runs (100 atoms): 1,225 to 1,322 s each on 4 vCPUs (AMD EPYC).", "r²SCAN+rVV10 relaxation in VASP, 6 runs (100 atoms): 233 to 1,842 s each on 16 vCPUs (AMD EPYC, Intel Xeon).", "r²SCAN response to a field in VASP, 4 runs (100 atoms): 773 to 1,692 s each on 16 vCPUs (AMD EPYC, Intel Xeon).", "r²SCAN+rVV10 force constants in VASP, 4 runs (100 atoms): 487 to 758 s each on 16 vCPUs (AMD EPYC).", "r²SCAN+rVV10 elastic constants in VASP, 6 runs (100 atoms): 704 to 1,071 s each on 16 vCPUs (AMD EPYC, Intel Xeon).", "HSE06 levels in VASP, 4 runs (100 atoms): 119 to 158 s each on 16 vCPUs (AMD EPYC, Intel Xeon).", "r²SCAN optical spectrum in VASP, 4 runs (100 atoms): 361 to 708 s each on 16 vCPUs (AMD EPYC)."]}